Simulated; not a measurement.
{"formula": "ScPd14Te", "space_group": "P4/mmm", "property": "optical response and colour of a metal", "method": {"name": "r²SCAN", "program": "dft", "known_error": "In our tests on 21 metals, its reflectance near 633 nm missed the measured one by 4 percentage points in the median, but by 19 to 28 in copper, TiN and AuAl₂, and in an earlier test by 38 in VN."}, "notes": ["The spectrum is that of independent particles, without local fields or spin–orbit coupling. The free electrons' damping isn't calculated, but taken as 0.1 eV. The transitions between bands are smeared by 0.1 eV, and their lifetimes, which would smooth peaks and dips, are left out.", "A reflectance is a flat surface's at normal incidence, and the colour is that of its mirror reflection in daylight. They and ε are means over polarisations. The film is free-standing and has that mean ε, and the sunlight is AM1.5G. The sphere is far smaller than the wavelength, and a value for a range is a mean over photon energy.", "The lowest plasmon is taken as the first energy at which ε₁ rises through zero with an ε₂ under 2, or under 5 if that zero is sharp."], "structure": {"cell": {"a": 5.627, "c": 7.827}, "sites": [["Sc", "1a", 0, 0, 0], ["Pd", "1b", 0, 0, 0.5], ["Pd", "1d", 0.5, 0.5, 0.5], ["Pd", "2e", 0, 0.5, 0.5], ["Pd", "2f", 0, 0.5, 0], ["Pd", "8r", 0.2486, 0.2486, 0.2512], ["Te", "1c", 0.5, 0.5, 0]], "relaxed_in": "r²SCAN", "starting_structure": "a calculated one from the Alexandria database"}, "values": {"unscreened_plasma_energy_of_free_electrons_eV": 3.06, "least_unscreened_plasma_energy_over_polarisations_eV": 2.8, "polarisation_of_plasmon_and_onset": "across c", "lowest_plasmon_eV": null, "interband_onset_eV": null, "reflectance_percent": {"450 nm": 55, "550 nm": 57, "633 nm": 63, "650 nm": 64}, "permittivity_at_633_nm": {"ε1": -8.6, "ε2": 20}, "interband_ε2": {"0.5 eV": 126, "0.75 eV": 78, "1 eV": 49, "1.25 eV": 32, "1.5 eV": 27, "2 eV": 19, "3 eV": 15, "5 eV": 5.6}, "plasmonic_quality_−ε1/ε2_at_633_nm": 0.43, "colour_CIELAB": {"L*": 81, "a*": 3, "b*": 3, "C*": 4}, "sunlight_absorbed_by_an_opaque_piece_percent": 34, "daylight_through_a_10_nm_film_percent": 24, "width_of_hyperbolic_range_eV": 0.0, "absorption_of_a_small_sphere_in_water_um2_per_um3": {"400 to 700 nm": 16, "700 to 1350 nm": 4.2}, "mean_interband_ε2_from_800_to_2500_nm": 56}, "ground_state": {"method": "r²SCAN", "program": "dft", "energy_above_hull_meV_per_atom": 34, "magnetic_order": "none"}, "notes_on_the_results": {"notes": ["The free electrons' plasma energy is 3.06 eV (3.2 across c and 2.8 along c). The plasmon is given for light polarised across c, where the crystal conducts best. That polarisation's ε₁ first rises through zero at 8.41 eV, but with an ε₂ of 2.5 that is too damped to count as a plasmon. With such a loss a zero counts only if its width is under a fifth of its energy, and this one's width is more than that energy. That polarisation has no plasmon up to 24 eV.", "For light polarised across c, the ε₂ of the transitions between bands is already over 1 at 0.3 eV, the lowest energy that is looked at, so no onset is given.", "The absorption of a small sphere of it in water has no strong, clear peak between 0.5 and 5 eV, but rises to 91 μm² per μm³ by 5 eV. The sphere's plasmon needs ε₁ near −3.5 and a small ε₂."]}, "run_times": {"this_property": ["r²SCAN single point with independent-particle optics (16 atoms, 256 k-points, 292 bands, k·p interpolation between the k-points): 6.5 min on 4 vCPUs (Intel Xeon)."]}}